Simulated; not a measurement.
{"formula": "Ti3Fe2Cu", "space_group": "P4/mmm", "property": "plasma frequency and Fermi velocity", "method": {"name": "r²SCAN", "program": "The DFT code and BoltzTraP2 26.3.1", "known_error": "In our tests on 28 metals, its plasma frequencies missed the measured ones by 13% in the median and were mostly too high, most of all in the magnets Fe and FeSn, at 1.7 and 2.6 times the measured."}, "notes": ["BoltzTraP2 interpolated the bands from 576 irreducible k-points. The sums over the Fermi surface are at 300 K, without spin–orbit coupling. The plasma frequency is Drude's, unscreened. All electrons are taken to have one mean free path λ, which isn't calculated. Correlations that make electrons heavier are left out.", "These are the figures of the magnetic order that is given, and can change much with that order.", "The remaining notes are on the crystal's structure and ground state.", "r²SCAN puts the magnetic metals Cr, Fe and Co too low in energy beside many of their compounds, so one that has been made can seem unstable, most of all where that element is among its competing phases.", "r²SCAN can give a metal moments that are too large, or that the real one lacks, and can choose the wrong order."], "values": {"plasma_frequency_eV": 4.63, "rms_fermi_velocity_1e5_m_per_s": 3.83, "resistivity_times_mean_free_path_1e-16_ohm_m2": 9.88, "lowest_plasma_frequency_eV": 4.35, "highest_plasma_frequency_eV": 4.76, "resistivity_times_mean_free_path_along_best_axis_1e-16_ohm_m2": 9.25, "resistivity_times_mean_free_path_along_worst_axis_1e-16_ohm_m2": 11.5, "spin_polarisation_of_current_percent": 54}, "structure": {"cell": {"a": 3.017, "c": 9.021}, "sites": [["Ti", "1a", 0, 0, 0], ["Ti", "2g", 0, 0, 0.3233], ["Fe", "2h", 0.5, 0.5, 0.1681], ["Cu", "1d", 0.5, 0.5, 0.5]], "relaxed_in": "r²SCAN", "starting_structure": "a calculated one from the Alexandria database"}, "ground_state": {"method": "r²SCAN", "program": "dft", "energy_above_hull_meV_per_atom": 27, "magnetic_order": "ferrimagnetic"}, "notes_on_the_results": {"notes": ["The plasma frequency is 4.76 eV in the ab plane and 4.35 along c, with a root mean square of 4.63.", "The resistivity times λ is 9.25 × 10⁻¹⁶ Ω m² in the ab plane and 11.5 along c, with a harmonic mean of 9.88.", "The mean plasma frequency is 4.06 eV for the majority spin and 2.22 eV for the minority spin, which add in squares. In these sums the two spins have 0.33 and 0.43 states per eV and atom, with root-mean-square velocities of 5.12 and 2.44 × 10⁵ m/s. With one relaxation time, the current's spin polarisation is 54%, in favour of the majority spin."]}, "run_times": {"this_property": ["r²SCAN single point with band energies (6 atoms, 1,024 k-points, bands at 98 k-points, spin-polarised): 30 s on 4 vCPUs (AMD EPYC).", "r²SCAN single point with band energies, 4 runs (6 atoms, 1,024 k-points, spin-polarised): from 14 s (bands at 576 k-points) to 16 s (bands at 320 k-points) on 16 vCPUs (AMD EPYC), summing to 59 s.", "BoltzTraP2, band interpolation and Boltzmann transport, 3 runs (6 atoms, 14 bands): from 13 s (98 irreducible k-points) to 15 s (576 irreducible k-points) on 4 vCPUs (AMD EPYC), summing to 43 s.", "Together these used 21 vCPU-minutes."]}}